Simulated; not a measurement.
{"formula": "RbBeScTe3", "space_group": "Cmcm", "property": "Bader charges", "method": {"name": "r²SCAN+rVV10, with Bader's analysis of the density", "program": "our DFT code", "known_error": "In our tests on over 100 crystals, our DFT code's and VASP's mean charges of an element differed by 0.01 e in the median, and by about 0.3 e at most, in perchlorates, where our DFT code's match a calculation with all the electrons."}, "notes": ["Sites are numbered by element in the order of the structure's list, and are given only where an element's atoms differ by 0.05 e or more.", "A Bader charge is not an oxidation state: in a salt it's usually smaller, and in an alloy it also counts how the atoms share the space.", "Our own script averages the atoms' charges, and gives any maximum of the density on a bond between two like atoms of a non-metal or metalloid to those atoms.", "The values leave out spin–orbit coupling.", "The remaining notes are on the crystal's structure and ground state.", "Without spin–orbit coupling, a narrow gap in r²SCAN+rVV10 of a compound of Sb, Te, Hg or Tl can be too wide as well as too narrow.", "With spin–orbit coupling a gap in r²SCAN+rVV10 is usually too narrow, so it needn't be nearer the real one than the gap without."], "values": {"mean_charges_e": {"Rb": 0.8, "Be": 1.53, "Sc": 1.71, "Te": -1.35}, "charges_of_unlike_sites_e": {"Te1": -1.39, "Te2": -1.32}, "mean_basin_volumes_Å3": {"Rb": 28.7, "Be": 3.3, "Sc": 11.6, "Te": 46.7}}, "structure": {"cell": {"a": 4.143, "b": 16.012, "c": 11.071}, "sites": [["Rb", "4c", 0, 0.2566, 0.25], ["Be", "4c", 0, 0.5376, 0.25], ["Sc", "4a", 0, 0, 0], ["Te", "4c", 0, 0.943, 0.25], ["Te", "8f", 0, 0.3794, 0.5634]], "relaxed_in": "r²SCAN+rVV10", "starting_structure": "a calculated one from the Open Quantum Materials Database"}, "ground_state": {"method": "r²SCAN+rVV10", "program": "our DFT code", "energy_above_hull_meV_per_atom": 6, "magnetic_order": "none"}, "run_times": {"this_property": ["Our DFT code, r²SCAN+rVV10 single point with Bader charges (12 atoms, 120 k-points): 33 s on 4 vCPUs (AMD EPYC)."]}}